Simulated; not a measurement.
{"formula": "Ba3Ti20O40", "space_group": "C2/m", "property": "relaxed structure and formation energy", "method": {"name": "r²SCAN+U (U = 1.4 eV on Ti)", "program": "dft", "known_error": "On oxides and halides with a U in our tests, it missed measured formation enthalpies by 0.03 eV per atom and volumes by 1% on average. Its competing phases and elements may have used any of our builds. Put on one zero, their energies agreed within 0.13 meV per atom in nine of ten, but about one magnetic run in fifty ended in another state."}, "notes": ["A learned potential took the relaxation's first steps, and DFT finished it. No distortion of lower symmetry was looked for, except any that an order of spins or orbitals brings, so the crystal may be unstable against one.", "The hull is built from a list of measured and predicted phases of these elements, in the same method. Most of those were relaxed by a learned potential and then loosely by DFT, which in a few left the potential's cell as it was.", "The energies of the metals with a U, and of O₂, F₂ and Cl₂, each have a shift that is fitted to measured formation enthalpies.", "A label such as Ba1 counts that element's sites, in the structure's order.", "The formation energy is relative to bcc Ba, Ti's fitted energy and O₂'s fitted energy.", "Our list of phases has no other structure of this formula, so none was compared.", "The relaxed crystal is itself among the listed phases, one from the Materials Project.", "In our tests on six oxides and oxyhalides of Ti or V with one d electron, the gap in r²SCAN with a U was 0.1 to 0.7 eV too narrow in three, but about 0.8 too wide in the three whose measured gaps are only 0.1 to 0.2 eV.", "r²SCAN+U can choose the wrong magnetic order, or give one to a crystal that really has none.", "A U can give moments to a compound with one d electron that really has none, as it does the metal SrVO₃, and VO₂, whose ions really pair."], "caution": "Some of these results are doubtful; see the notes after them.", "values": {"formation_energy_eV_per_atom": -3.323, "energy_above_hull_meV_per_atom": 0, "band_gap_eV": 0.71, "density_g_per_cm3": 4.36, "volume_Å3_per_atom": 12.15, "magnetic_order": "ferrimagnetic", "kind_of_order_is_decided_in_this_method": false, "net_moment_μB_per_formula_unit": 2.0, "dimensions_of_bonding": 3, "is_polar": false, "nearest_neighbours_Å": {"Ti–O": 1.87, "Ba–O": 2.76}, "neighbours": {"Ba1": "10 O (4 at 2.97, 4 at 3.02 and 2 at 3.13 Å) [2 more O at 3.62 Å]", "Ba2": "10 O (4 at 2.76 to 2.77 and 6 at 3.17 to 3.23 Å) [2 more O at 3.65 Å]", "Ti1, Ti3 and Ti6": "6 O at 1.87 to 2.08 Å [TiO₆ octahedron, uneven bonds, angles 79 to 103°]", "Ti2": "6 O at 1.94 to 2.09 Å [TiO₆ octahedron, angles 81 to 105°]", "Ti4 and Ti5": "6 O at 1.91 to 2.09 Å [TiO₆ octahedron, angles 79 to 101°]", "O1 and O5": "3 Ti at 1.91 to 2.02 Å and 1 Ba at 3.13 to 3.17 Å", "O2 and O4": "3 Ti at 1.98 to 2.03 Å and 2 Ba at 3.22 to 3.23 Å", "O3, O6, O7 and O8": "3 Ti at 1.87 to 2.05 Å", "O9, O10, O11 and O12": "3 Ti at 1.90 to 2.09 Å and 1 Ba at 2.76 to 3.02 Å"}, "shortest_distances_of_other_pairs_Å": {"Ti–Ti": 2.86, "Ba–Ti": 3.71}, "lowest_mixture_of_other_formulas": [{"formula": "BaTi7O14", "space_group": "P-1", "share_of_atoms": 0.698, "formation_energy_eV_per_atom": -3.322, "structure_is_from": "the Materials Project"}, {"formula": "BaTi6O12", "space_group": "C2/m", "share_of_atoms": 0.302, "formation_energy_eV_per_atom": -3.32, "structure_is_from": "the Materials Project"}], "energy_above_that_mixture_meV_per_atom": -1}, "structure": {"cell": {"a": 14.188, "b": 14.857, "c": 9.963, "beta": 133.18}, "sites": [["Ba", "2a", 0, 0, 0], ["Ba", "4g", 0, 0.3632, 0], ["Ti", "4i", 0.1529, 0, 0.4926], ["Ti", "4i", 0.3449, 0, 0.1854], ["Ti", "8j", 0.139, 0.2027, 0.4613], ["Ti", "8j", 0.1444, 0.4036, 0.4761], ["Ti", "8j", 0.1618, 0.0963, 0.816], ["Ti", "8j", 0.1732, 0.3014, 0.8198], ["O", "4i", 0.0332, 0, 0.7202], ["O", "4i", 0.3004, 0, 0.9467], ["O", "4i", 0.347, 0, 0.3825], ["O", "4i", 0.3434, 0, 0.6556], ["O", "8j", 0.0383, 0.3921, 0.7251], ["O", "8j", 0.0412, 0.2012, 0.7169], ["O", "8j", 0.1533, 0.2981, 0.6112], ["O", "8j", 0.1539, 0.1007, 0.6132], ["O", "8j", 0.1607, 0.2975, 0.3559], ["O", "8j", 0.1625, 0.098, 0.363], ["O", "8j", 0.2078, 0.2995, 0.057], ["O", "8j", 0.204, 0.101, 0.0527]], "relaxed_in": "r²SCAN+U (U = 1.4 eV on Ti)", "before_relaxation": {"source": "a calculated one from the Materials Project", "space_group": "C2/m", "cell": {"a": 14.246, "b": 14.813, "c": 10.032, "beta": 133.86}, "sites": [["Ba", "2a", 0, 0, 0], ["Ba", "4g", 0, 0.367, 0], ["Ti", "4i", 0.154, 0, 0.4934], ["Ti", "4i", 0.3442, 0, 0.1851], ["Ti", "8j", 0.1425, 0.2022, 0.4667], ["Ti", "8j", 0.1483, 0.4028, 0.4816], ["Ti", "8j", 0.1645, 0.0968, 0.8169], ["Ti", "8j", 0.1717, 0.2982, 0.8182], ["O", "4i", 0.0356, 0, 0.7139], ["O", "4i", 0.3047, 0, 0.9493], ["O", "4i", 0.3453, 0, 0.3794], ["O", "4i", 0.3464, 0, 0.6565], ["O", "8j", 0.0408, 0.3967, 0.7217], ["O", "8j", 0.042, 0.2007, 0.7138], ["O", "8j", 0.1557, 0.2992, 0.6142], ["O", "8j", 0.1594, 0.1018, 0.6187], ["O", "8j", 0.1589, 0.2987, 0.3549], ["O", "8j", 0.1599, 0.0974, 0.3587], ["O", "8j", 0.2032, 0.2988, 0.0514], ["O", "8j", 0.2064, 0.0972, 0.0531]]}}, "notes_on_the_results": {"notes": ["Through its 10 O, Ba1 shares faces with 2 Ti, edges with 6 Ti, and corners with 12 Ti. Through its 10 O, Ba2 shares faces with 1 Ba and 2 Ti, edges with 6 Ti, and corners with 12 Ti. Through its 6 O, each Ti shares a face with 0 to 1 Ba, edges with 0 to 3 Ba and 4 Ti, and corners with 0 to 3 Ba and 4 Ti (Ti–O–Ti 120 to 138°).", "The magnetic order is undecided, since the lowest states are too close to rank with confidence.", "Occupations of the d shells' natural orbitals, out of 1 for each spin, with U = 1.4 eV on Ti: Ti1, majority 0.30 × 2, 0.19, 0.16, 0.15 and minority 0.30, 0.29, 0.17, 0.16, 0.15; Ti2, majority 0.82, 0.27, 0.22, 0.13, 0.12 and minority 0.24, 0.22, 0.12, 0.11, 0.08; Ti3, 0.30, 0.29, 0.17 × 2, 0.16 in both spins; Ti4, majority 0.54, 0.28, 0.25, 0.16, 0.14 and minority 0.26, 0.25, 0.14, 0.13, 0.10. Other sites are left out.", "The electrons with a U may settle in several states, and this is the lowest that a search found in this cell.", "Whether the band gap is direct is left open, since the calculated cell is nearly 5 copies of a smaller one, whose bands it folds together."]}, "run_times": {"relaxation_and_ground_state": ["The learned potential PET-MAD, first guess at the structure, which DFT may not use (63 atoms): 17 s on 4 vCPUs (AMD EPYC).", "r²SCAN+U single point, 37 runs: from 14 s (63 atoms, 3×3×3 k-mesh, light settings) to 2.6 min (126 atoms, 16 k-points, spin-polarised, light settings) on 16 vCPUs (AMD EPYC), summing to 50 min.", "r²SCAN+U search for the lowest filling of the orbitals (63 atoms, 4 k-points, spin-polarised, light settings): 7.9 min on 16 vCPUs (AMD EPYC).", "r²SCAN+U search for the lowest filling of the orbitals (63 atoms, 4 k-points, spin-polarised, light settings): 90 s on 4 vCPUs (AMD EPYC).", "r²SCAN+U relaxation, 2 runs (63 atoms, 60 k-points, spin-polarised): 15 min (16 steps) and 21 min (8 steps) on 16 vCPUs (AMD EPYC).", "r²SCAN+U single point, 41 runs (63 atoms, 3×3×3 k-mesh, spin-polarised, light settings): 1.8 to 26 min each on 16 vCPUs (AMD EPYC), summing to 3.6 h.", "r²SCAN+U single point, 9 runs (63 atoms, 3×3×3 k-mesh, spin-polarised, light settings): 3.7 to 14 min each on 32 vCPUs (AMD EPYC), summing to 89 min.", "r²SCAN+U single point, with its SCF unconverged (63 atoms, 3×3×3 k-mesh, spin-polarised, light settings): 11 min on 16 vCPUs (AMD EPYC).", "r²SCAN+U single point with band energies, 2 runs (63 atoms, 60 k-points, spin-polarised): 3.0 min (bands at 75 k-points) and 3.0 min (bands at 64 k-points) on 16 vCPUs (AMD EPYC).", "Together these used 135 vCPU-hours."]}}